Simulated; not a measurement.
{"formula": "Nb6FeCu", "space_group": "I4/mmm", "property": "magnetocrystalline anisotropy and orbital moments", "method": {"name": "r²SCAN with spin–orbit coupling, in the projected form, by second variation, summed by tetrahedra", "program": "dft", "known_error": "On 20 ferromagnetic metals in our tests, given their measured structures and orders, it had the measured easy direction for 16 and the anisotropy constant within a factor of two for 10, but another order can reverse its sign. r²SCAN has no unique form for spins that can tilt. On 60 random magnets with small cells, in the DFT code but with smearing, older PAW data and coarser k-meshes, the spin–orbit part in its multicollinear form, which we trust less, differed from the projected form's by a median of 21%, and had the other sign for 6. In the projected form, second variation came within 10% of self-consistent runs for 56 of the 58 of those that had both."}, "notes": ["The anisotropy is for 0 K, and includes the dipolar energy. We haven't tested the orbital moments against measurements.", "An element's sites are numbered as they come in the structure.", "The remaining notes are on the crystal's structure and ground state.", "r²SCAN puts the magnetic metals Cr, Fe and Co too low in energy beside many of their compounds, so one that has been made can seem unstable, most of all where that element is among its competing phases.", "r²SCAN can give a metal moments that are too large, or that the real one lacks, and can choose the wrong order."], "structure": {"cell": {"a": 4.642, "c": 12.273}, "sites": [["Nb", "4e", 0, 0, 0.248], ["Nb", "8g", 0, 0.5, 0.1202], ["Fe", "2a", 0, 0, 0], ["Cu", "2b", 0, 0, 0.5]], "relaxed_in": "r²SCAN", "starting_structure": "a calculated one from the Alexandria database"}, "values": {"anisotropy_constant_MJ_per_m3": 0.15, "anisotropy_energy_meV_per_magnetic_atom": 0.12, "easy_axis": "c", "direction_is_clear_of_the_k_point_error": false, "orbital_moments_μB": {"spins along c": {"Nb1": -0.002, "Nb2": -0.008, "Fe": 0.054, "Cu": 0.003}, "spins along a": {"Nb1": 0.0, "Nb2": -0.01, "Fe": 0.057, "Cu": 0.005}}}, "ground_state": {"method": "r²SCAN", "program": "dft", "energy_above_hull_meV_per_atom": 96, "magnetic_order": "antiferromagnetic"}, "notes_on_the_results": {"notes": ["In the calculated order, spins are parallel out to 6.56 Å, and opposed in all of the Fe–Fe pairs at 6.96 Å and in none at 9.28 Å. The real crystal's pattern can be another.", "Spin–orbit coupling is added to the collinear state by second variation. In r²SCAN the spin moments within atomic spheres are Nb1 ±0.07, Nb2 ±0.22, Fe ±2.39, Cu ±0.04 μB.", "The easy axis comes out as c. Spins at right angles to it, along a, cost 0.122 meV per magnetic atom more, so K = 0.147 MJ/m³, to within about 0.086 from the k-points and how they are summed. K is too near its error, so which direction is easier isn't settled.", "In meV per magnetic atom, the energy along a less that along c is made of +0.263 from spin–orbit coupling in second variation with smearing, −0.142 from removing the smearing and +0.001 from the dipolar fields between the atoms (without a sample's shape). Half the change in each element's spin–orbit energy is Nb +0.184, Fe +0.087, Cu −0.015. That splits what two elements cause together equally between them, and would add up to the first part if second order were exact. The shares leave out what removing the smearing adds, so they are at best a rough guide to which element causes the anisotropy.", "Orbital moments are means over a site's atoms, projected on orthogonalised (Löwdin) atomic orbitals, in second variation, and positive where parallel to the atom's spin.", "The dipolar part is summed over the spin density of the run without spin–orbit coupling. It leaves out each atom's field on itself, taking an atom to be all the points that lie nearest to it. With touching spheres as the atoms, it would be +0.002 meV per magnetic atom, in place of +0.001.", "In its projected form, r²SCAN sees the spin density only along the direction that is being tested, so a tilt of the spins away from that direction has no exchange field.", "The finest k-mesh has 3,888 points. The directions' energies are summed on it by tetrahedra, which have no smearing but converge more slowly with the k-mesh. The density, the spin and orbital moments and the elements' shares have a Gaussian smearing of 0.1 eV. The PAW data and the cutoff, of 561 eV, are the defaults of the DFT code."]}, "run_times": {"this_property": ["r²SCAN single point (16 atoms, 144 k-points, spin-polarised): 29 s on 4 vCPUs (Intel Xeon).", "NumPy and SciPy, dipolar sum over the spin density: 8 s on 4 vCPUs (Intel Xeon).", "r²SCAN single point with force-theorem magnetic anisotropy, continued from the converged state, 2 runs (16 atoms, 144 k-points, spin-polarised): 6.5 min (1,152-point k-mesh for the non-self-consistent bands) and 14 min (3,888-point k-mesh for the non-self-consistent bands) on 4 vCPUs (Intel Xeon).", "Together these used 84 vCPU-minutes."]}}